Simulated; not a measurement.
{"formula": "NaGeWO5", "space_group": "C2/c", "property": "altermagnetism and spin splitting", "method": {"name": "r²SCAN+U (U = 3 eV on W)", "program": "dft", "known_error": "Its classing of a given order agreed with a second analysis for all 137 antiferromagnets in our tests, so it is as sure as the calculated order and structure."}, "notes": ["The values leave out spin–orbit coupling.", "The remaining notes are on the crystal's structure and ground state.", "The gap in r²SCAN+U may be too narrow, but a U on Mo or W can also open a gap in a crystal that is really a metal.", "The magnetic orders were compared without spin–orbit coupling, which is strong on W, and can change which is lowest.", "r²SCAN+U can choose the wrong magnetic order, or give one to a crystal that really has none.", "A U can give moments to a compound with one d electron that really has none, as it does the metal SrVO₃, and VO₂, whose ions really pair."], "structure": {"cell": {"a": 6.788, "b": 8.934, "c": 7.372, "beta": 114.51}, "sites": [["Na", "4e", 0, 0.3265, 0.25], ["Ge", "4e", 0, 0.6861, 0.25], ["W", "4a", 0, 0, 0], ["O", "4e", 0, 0.0603, 0.25], ["O", "8f", 0.1009, 0.2058, 0.6089], ["O", "8f", 0.196, 0.4379, 0.9065]], "relaxed_in": "r²SCAN+U (U = 3 eV on W)", "starting_structure": "a calculated one from the Alexandria database"}, "values": {"is_altermagnet": false, "largest_spin_moment_within_a_sphere_μB": 0.45, "best_other_order_less_best_altermagnet_meV_per_magnetic_atom": -23}, "ground_state": {"method": "r²SCAN+U", "program": "dft", "energy_above_hull_meV_per_atom": 14, "magnetic_order": "antiferromagnetic"}, "notes_on_the_results": {"notes": ["In the calculated order, spins are parallel out to 3.69 Å, and opposed in all of the W–W pairs at 5.61 Å and in all at 5.89 Å. The real crystal's pattern can be another.", "It isn't an altermagnet, since a translation takes one spin's atoms to the other's, which makes the two spins' bands the same at every k-point. Of the orders that were searched, the best altermagnet lies 23 meV per W higher. That compares the best order of each sort on the structure and k-points of the search's rougher runs, and so leaves out what each gains by relaxing."]}}